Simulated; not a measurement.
{"fragment": "Al(CH3CH(CH2)CH3)", "formula": "AlC4H9", "abbreviations": {"CH3CH(CH2)CH3": "isobutyl, C4H9"}, "face": "NiAl(110)", "about": "Part of a network of reactions for the thermal atomic layer deposition of NiAl on itself. The slab was cut from the crystal at rev-vdW-DF2's lattice (a = 2.881 Å), and is 6.2 Å thick, with its lowest 50% of atoms held and Al and Ni outermost. In rev-vdW-DF2 it had the lowest surface energy of 8 endings of 5 low-index faces that aren't polar, each in its smallest cell, at chemical potentials midway between those of the film's equilibria with its two neighbouring solids. In rev-vdW-DF2's tests of this slab with Cl, CO and an adatom, a finer k-mesh than the energies' moved an energy of adsorption by up to 0.02 eV (1.2%), a wider cell (where the site was the same) by 0.01 eV (1.1%), and more held layers by 0.04 eV (2.9%), where the percentages are of those energies' mean size.", "method": "Plane-wave PAW DFT. rev-vdW-DF2 made the structures and vibrations, from starts that learned potentials proposed, and r²SCAN+rVV10, optB88-vdW and RPBE are single points on those structures. optB88-vdW is close kin to rev-vdW-DF2, so their agreement shows little, and RPBE has no dispersion, so it binds large fragments too weakly. A star marks what is adsorbed. Each fragment is alone in its cell on a clean face, where a film that grows is crowded and rough. Energies are electronic, with no zero-point energy unless they say so. The slab is Al32Ni32, with its lowest 32 atoms held, in a cell of 0.94 nm² by 25 Å, with a dipole correction. Its k-mesh is 2×2 shifted for structures and 3×3 for energies, which are extrapolated from a Gaussian smearing of 0.2 eV. Each energy had a search for lower electronic states. rev-vdW-DF2's also tested for a magnet, and the other methods have spin only where it found one. Free molecules and solids were relaxed in rev-vdW-DF2 too, in cells and meshes of their own, and each method has one cutoff for them and the slab. Atoms count as bonded within 1.22 times the sum of their covalent radii plus 0.1 Å, and hollows of different stacking aren't told apart. Wavenumbers are with the slab held still, so by the reduced mass the stretch of a bond to one of its atoms is too low, by up to about half where that atom is much the lighter.", "search": "The learned potential PET-MAD relaxed 112 starts, which were made by docking it at random sites. It then tried 96 changes to the lowest. Another learned potential relaxed 144 more starts. DFT relaxed 5 of the proposed structures.", "known_errors": ["Against 9 binding energies of H, O and small molecules on Ru, Rh and Ir, derived from measurements, the mean absolute error was 0.33 eV (29% of the mean size) in rev-vdW-DF2, 0.49 (43%) in r²SCAN+rVV10, 0.33 (29%) in optB88-vdW and 0.29 (25%) in RPBE. In rev-vdW-DF2, all of them were too strong. RPBE's error is mostly that of NH₃ and two alkanes, which it binds too weakly or not at all. In rev-vdW-DF2, 7 differences between them of over 0.2 eV (0.61 on average) were 25% off, and 100% had the right sign. So rev-vdW-DF2 missed our pass mark (0.2 eV and 25%, with differences under 50% off and 85% right in sign). Trends between faces are barely tested. No measured case had a halogen, a precursor or a large ligand, or was on Mo or a compound.", "In all 26 whole reactions that were checked against tabulated enthalpies (of metal halides, carbonyls and RuO₄), all four methods put the way from the gaseous precursor to the film too far uphill, by a mean 1.6 to 1.9 eV a molecule (47% to 57% of the mean size). Their spread doesn't show this error, and how it's shared among the steps is unknown.", "A random 75 early fragments were searched again, about three times as hard and from another seed. In rev-vdW-DF2 that found a state over 0.1 eV lower (3% of a mean formation energy) in 6 of them, by at most 0.8 eV. The larger ones among them had had about 50 to 65 starts on PET-MAD, where later ones have 112."], "first_starts_that_became_something_else_on_PET-MAD": {"Al* + CH3CH(CH2)CH3*": 1}, "formation_energy_eV": {"reaction": "Al(solid) + 4 CH4(g) → Al(CH3CH(CH2)CH3)* + 3.5 H2(g)", "rev-vdW-DF2": 1.49, "r²SCAN+rVV10": 1.67, "optB88-vdW": 1.37, "RPBE": 2.5, "range": "1.13 eV, 64% of their mean size (0.30 eV without RPBE)", "signs": "agree"}, "in_rev-vdW-DF2": {"bonded": "Al to 2 Al and 2 Ni", "bonds_to_the_slab_Å": {"Al1–Ni(s)": [2.37, 2.37], "Al1–Al(s)": [2.81, 2.81]}, "own_bonds_Å": {"Al1–C2": 1.98, "C2–C5": 1.54, "C5–C7": 1.53, "C5–C11": 1.53}, "bader_charge_e": 0.83, "bader_charges_e": {"Al1": 1.53, "C2": -0.69, "C5": 0.09, "C7": 0.01, "C11": 0.02}, "work_function_eV": {"clean": 4.89, "with_it": 4.38}, "d_band_centre_of_the_bonded_atoms_when_clean_eV": -1.53, "largest_move_of_a_slab_atom_Å": 0.09, "wavenumbers_cm-1": "24 38 49 84 88 158 172 227 243 276 341 362 485 600 634 787 897 941 945 992 999 1150 1161 1176 1287 1314 1351 1365 1386 1429 1438 1446 1454 2878 2905 2906 2913 2946 2973 2979 2998 3001", "structure_Å": "Al1 0.00 0.00 1.79; C2 -0.07 -0.02 3.77; H3 -0.96 0.56 4.05; H4 -0.28 -1.06 4.06; C5 1.18 0.51 4.51; H6 0.98 0.41 5.59; C7 1.42 1.99 4.21; H8 2.28 2.37 4.79; H9 1.65 2.14 3.14; H10 0.54 2.60 4.45; C11 2.41 -0.33 4.18; H12 2.68 -0.25 3.11; H13 3.29 0.00 4.76; H14 2.25 -1.40 4.40; Al(s) -1.73 1.23 -0.04; Al(s) 1.73 -1.22 -0.05; Ni(s) 0.82 1.15 -0.11; Ni(s) -0.81 -1.15 -0.11"}, "run_times": ["a search for a fragment's poses with the learned potential PET-MAD (78 atoms): 695 s on 16 vCPUs (AMD EPYC).", "relaxations with a learned potential, and not DFT (78 atoms): 38 s on one shared H100.", "rev-vdW-DF2 relaxation of a slab, 6 runs (64 to 78 atoms): 23 to 246 s each on 16 vCPUs (AMD EPYC).", "rev-vdW-DF2 single point on a slab, with a search for lower electronic states, 3 runs (64 to 78 atoms): 12 to 358 s each on 16 vCPUs (AMD EPYC).", "r²SCAN+rVV10 single point on a slab, with a search for lower electronic states, 2 runs (64 to 78 atoms): 68 to 144 s each on 16 vCPUs (AMD EPYC).", "optB88-vdW single point on a slab, with a search for lower electronic states, 2 runs (64 to 78 atoms): 25 to 65 s each on 16 vCPUs (AMD EPYC).", "RPBE single point on a slab, with a search for lower electronic states, 2 runs (64 to 78 atoms): 17 to 49 s each on 16 vCPUs (AMD EPYC, Intel Xeon).", "rev-vdW-DF2 force constants of an adsorbate by finite differences in the DFT code, 3 runs (78 atoms): 392 to 453 s each on 16 vCPUs (AMD EPYC)."]}